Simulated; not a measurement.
{"formula": "Nb4O5", "space_group": "P4_2/nmc", "property": "electronic permittivity and Born charges", "method": {"name": "HSE06 perturbation theory, with the ions held, on the structure from r²SCAN, in its magnetic order and averaged over that order's domains", "program": "dft", "known_error": "In our tests of HSE06 on 15 magnetic insulators, beside four in which it gave no value or didn't finish, the electronic permittivity was typically 6% from the measured one, and no crystal's mean error was much over 10%, except in two compounds of Eu, whose values were 20 and 51% too high, but no tested crystal had a moment on a 4d or 5d metal."}, "notes": ["The structure's stability wasn't tested in HSE06.", "The remaining notes are on the crystal's structure and ground state.", "r²SCAN can choose the wrong magnetic order, or give one to a crystal that really has none."], "caution": "Some of these results are doubtful; see the notes after them.", "values": {"electronic_permittivity": null, "refractive_index": null, "principal_refractive_indices": null, "birefringence": null, "reflectance_below_the_gap": null, "electronic_polarisability_Å3_per_formula_unit": null, "electronic_permittivity_tensor": null, "born_charges_e": null}, "structure": {"origin_choice": 2, "cell": {"a": 6.657, "c": 4.818}, "sites": [["Nb", "8g", 0.25, 0.046, 0.0456], ["O", "2a", 0.75, 0.25, 0.75], ["O", "8f", 0.5365, 0.4635, 0.25]], "relaxed_in": "r²SCAN", "starting_structure": "a measured one from the Crystallography Open Database"}, "ground_state": {"method": "r²SCAN", "program": "dft", "energy_above_hull_meV_per_atom": 14, "magnetic_order": "antiferromagnetic"}, "notes_on_the_results": {"notes": ["The numbers that follow are only as calculated, and are too unsure to count as results. The response to a field didn't converge with the k-points of our usual mesh, and a run on a finer one gave no result.", "Electronic permittivity ε∞, with the ions held: 11.06 in the plane of a and b and 21.94 along c, with a mean of 14.69. Well below the gap and above the vibrations, the mean gives a refractive index of 3.833, and the birefringence is 1.358, with the higher index for a field along c.", "Born charges in e, as means over directions: Nb +3.46 (principal values +2.31, +3.47 and +4.59), O1 −3.77 (principal values −4.35, −4.35 and −2.62), O2 −2.51 (principal values −4.79, −2.22 and −0.53).", "Where the gap without exact exchange is narrow or closed, as it is here, HSE06's electronic permittivity can be far off.", "The remaining notes are on the crystal's structure and ground state.", "In r²SCAN, a gap as narrow as this crystal's is often half the real one, or less."]}, "run_times": {"this_property": ["HSE06 single point (36 atoms, 24 k-points, spin-polarised): 12 min on 16 vCPUs (AMD EPYC).", "HSE06 DFPT permittivity and Born charges with their ground state (36 atoms, 24 k-points, spin-polarised): 55 min on 32 vCPUs (AMD EPYC).", "PBEsol+U single point (36 atoms, 24 k-points, spin-polarised): 18 s on 4 vCPUs (AMD EPYC).", "PBEsol+U single point (36 atoms, 90 k-points, spin-polarised): 30 s on 16 vCPUs (AMD EPYC).", "PBEsol+U single point with band energies, 3 runs (36 atoms, 90 k-points, spin-polarised): from 23 s (bands at 10 k-points) to 53 s (bands at 62 k-points) on 16 vCPUs (AMD EPYC), summing to 1.9 min.", "HSE06 DFPT permittivity and Born charges with their ground state, unfinished (36 atoms, 72 k-points, spin-polarised): 11 h on 32 vCPUs (AMD EPYC).", "Together these used 397 vCPU-hours."]}}